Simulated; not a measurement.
{"formula": "La2S3", "space_group": "Pnma", "property": "lattice thermal conductivity", "of": {"temperature_K": 300}, "method": {"name": "the phonons' Boltzmann equation with three-phonon, four-phonon and isotope scattering, and wave-like tunnelling between branches, on forces from r²SCAN+rVV10", "program": "The DFT code, phono3py 4.13 and FourPhonon 1.3, with our own scripts for the force constants", "known_error": "In our test of r²SCAN near 300 K on 44 crystals that are bonded in three dimensions, it lay typically 13% above single crystals' measured values and 50% above polycrystals', and one in ten was off by a factor of 2."}, "notes": ["The conductivity is a mean over directions, for the perfect lattice as it is at 0 K, whether or not that survives to this temperature.", "The force constants were fitted to the forces in 70 randomly displaced supercells, with Born charges found by perturbation theory with r²SCAN.", "The strongest bonds set the cubic forces' share, which says little of a loosely held atom.", "The carriers' medians are weighted by the heat that each mode carries, and that of the free path needn't be the product of the other two. These medians follow whichever modes still carry the heat, so more scattering can raise them.", "Branches are counted from the lowest at each wavevector.", "The phonons' mesh has 315 wavevectors, and a listed mode's share of the heat is that of all its equivalent wavevectors together. The modes nearest Γ also stand for the longer waves that the mesh misses, so their shares, and those of the lowest frequencies, depend on the mesh.", "Tunnelling between branches is in the conductivity, and is left out of the shares of the heat and of the medians.", "The grains' walls are taken to scatter every phonon. The values by axis within one grain have the bulk crystal's tunnelling.", "An element's sites are numbered in the order in which the structure lists them.", "Wavevectors q are in the reciprocal axes of the conventional cell.", "The remaining notes are on the crystal's structure and ground state.", "The gap in r²SCAN+rVV10 is typically 20 to 30% too narrow, by our tests."], "caution": "The crystal's structure or ground state is in some doubt; see the notes after the results.", "values": {"conductivity_W_per_m_K": 2.9, "conductivity_by_axis_W_per_m_K": {"a": 2.6, "b": 3.9, "c": 2.1}, "isotopically_pure_conductivity_W_per_m_K": 2.9, "conductivity_in_100_nm_grains_W_per_m_K": 2.1, "conductivity_by_axis_within_one_100_nm_grain_W_per_m_K": {"a": 1.9, "b": 2.9, "c": 1.6}, "frequency_below_which_heat_is_carried_in_100_nm_grains_cm-1": {"50%": 65, "90%": 136}, "percent_of_heat_by_the_lowest_three_branches_in_100_nm_grains": 40, "lattice_thermal_diffusivity_mm2_per_s": 1.8, "isochoric_heat_capacity_MJ_per_m3_K": 1.56, "heat_carriers": {"median_free_path_nm": 21, "median_speed_km_per_s": 2.4, "median_lifetime_ps": 8.9, "percent_of_heat_capacity_that_carries_half_the_heat": 1.3}, "frequency_below_which_heat_is_carried_cm-1": {"50%": 52, "90%": 126}, "percent_of_heat_by_frequency_cm-1": {"0 to 20": 8, "20 to 40": 25, "40 to 60": 25, "60 to 80": 12, "80 to 100": 9, "100 to 120": 9, "120 to 140": 5, "140 to 160": 2, "over 160": 5}, "percent_of_heat_by_branch": {"1": 17, "2": 18, "3": 15, "4": 6, "5": 9, "6": 2, "7 to 60": 33}, "modes_that_carry_the_most_heat": [{"branch": 3, "at": "q = (0, 1/15, 0)", "equivalent_wavevectors": 2, "frequency_cm-1": 28, "speed_km_per_s": 5.2, "lifetime_ps": 51, "percent_of_heat": 4.0}, {"branch": 3, "at": "q = (1/7, 1/15, 0)", "equivalent_wavevectors": 4, "frequency_cm-1": 42, "speed_km_per_s": 4.9, "lifetime_ps": 22, "percent_of_heat": 3.2}, {"branch": 5, "at": "q = (1/7, 1/15, 1/3)", "equivalent_wavevectors": 8, "frequency_cm-1": 54, "speed_km_per_s": 4.5, "lifetime_ps": 13, "percent_of_heat": 3.0}, {"branch": 3, "at": "q = (1/7, 0, 0)", "equivalent_wavevectors": 2, "frequency_cm-1": 29, "speed_km_per_s": 4.5, "lifetime_ps": 33, "percent_of_heat": 2.5}, {"branch": 5, "at": "q = (1/7, 0, 1/3)", "equivalent_wavevectors": 4, "frequency_cm-1": 47, "speed_km_per_s": 4.2, "lifetime_ps": 20, "percent_of_heat": 2.5}, {"branch": 2, "at": "q = (1/7, 1/15, 1/3)", "equivalent_wavevectors": 8, "frequency_cm-1": 30, "speed_km_per_s": 2.7, "lifetime_ps": 23, "percent_of_heat": 1.9}, {"branch": 1, "at": "q = (1/7, 1/15, 0)", "equivalent_wavevectors": 4, "frequency_cm-1": 21, "speed_km_per_s": 2.5, "lifetime_ps": 47, "percent_of_heat": 1.8}, {"branch": 2, "at": "q = (0, 1/15, 0)", "equivalent_wavevectors": 2, "frequency_cm-1": 16, "speed_km_per_s": 2.9, "lifetime_ps": 64, "percent_of_heat": 1.6}], "heat_capacity_weighted_anharmonic_linewidth_percent_of_frequency": 1.8, "cubic_forces_at_classical_thermal_displacements_percent_of_harmonic": 15, "four_phonon_percent_of_heat_carrying_phonons_scattering": 4, "tunnelling_percent_of_conductivity": 7}, "measured": ["Measured on La2S3 (γ, Th3P4-defect structure, I-43d): thermal conductivity 2.3 W/(m K).", "Measured on La2S3 (phase not stated): thermal conductivity 2.3 W/(m K) (293 K)."], "structure": {"cell": {"a": 7.587, "b": 4.15, "c": 15.844}, "sites": [["La", "4c", 0.145, 0.25, 0.2045], ["La", "4c", 0.2645, 0.25, 0.9558], ["S", "4c", 0.0103, 0.25, 0.3903], ["S", "4c", 0.1462, 0.25, 0.7802], ["S", "4c", 0.3714, 0.25, 0.567]], "relaxed_in": "r²SCAN+rVV10", "starting_structure": "a measured one from the Crystallography Open Database"}, "ground_state": {"method": "r²SCAN+rVV10", "program": "dft", "energy_above_hull_meV_per_atom": 0, "magnetic_order": "none"}, "notes_on_the_results": {"notes": ["The conductivity would be 4% higher without four-phonon scattering, and unchanged in the relaxation-time approximation.", "Our own correction for the longest sound waves, which phono3py's mesh samples poorly, gives 12% of the conductivity.", "Tunnelling isn't calculated again for the mean values without four-phonon scattering, with one isotope of each element and in grains, but is held at 0.21 W/(m K).", "By the fitted force constants, the lowest optical mode at Γ is 50 cm⁻¹, moving the atoms mostly along a, with 85% of its kinetic energy on La (77% on La1) and 15% on S (11% on S2); and the lowest mode of the waves that double the cell, at q = (0, 0, 1/2), is 28 cm⁻¹, moving the atoms mostly along b, with 76% of its kinetic energy on La (39% on La2 and 37% on La1) and 24% on S. Under 40 cm⁻¹ the fit can be off by tens of cm⁻¹, and can hide a weak instability.", "A separate calculation of its harmonic spectrum, by frozen waves, found no imaginary mode at its own wavevectors.", "The remaining notes are on the crystal's structure and ground state.", "Learned potentials relaxed some other structures of this formula and put them higher, and DFT didn't calculate them, so one may still be lower."]}, "run_times": {"this_property": ["Drawing of randomly displaced supercells: 1 s on 4 vCPUs (AMD EPYC).", "r²SCAN+rVV10 single point, 74 runs: from 12 s (60 atoms, 4 k-points) to 67 s (100 atoms, 2×2×2 k-mesh) on 16 vCPUs, summing to 32 min.", "r²SCAN DFPT permittivity and Born charges with their ground state (20 atoms, 40 k-points, further k-points of its own for the field's response): 56 s on 16 vCPUs (AMD EPYC).", "phono3py and FourPhonon, phonon Boltzmann transport with three-phonon scattering and randomly sampled four-phonon processes, after a fit of force constants to given forces (20 atoms, 315 three-phonon q-points): 2.3 min on 16 vCPUs (AMD EPYC).", "Together these used 9.4 vCPU-hours."]}}